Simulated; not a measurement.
{"material": "Ta₃B₄ on ZnO(10-10)", "family": "contacts to zinc oxide and gallium oxide", "design": {"semiconductor": "ZnO", "face": "(10-10)", "contact": "Ta3B4"}, "name": "Ta₃B₄ on ZnO(10-10)", "semiconductor": "ZnO", "semiconductor_face": "(10-10)", "contact": "Ta3B4", "contact_structure": "relaxed from COD 1511517", "contact_space_group": "Immm", "spin": "none, so any magnetic order is left out", "terminating_element": null, "segregated_element": null, "method": "Periodic cells of alternating semiconductor and contact, each with two interfaces and its own orientation of the contact, which takes the strain. The learned potential PET-MAD chose each cell's endings and arrangement. Our DFT code then relaxed all but the semiconductor's middle in r²SCAN (PAW, 480 eV). A barrier joins r²SCAN's Fermi level to the bulk's HSE06 band edges through the electrostatic potential in that middle, with spin–orbit coupling in the valence edge. It and the interface energy are means of the cell's two interfaces. The interface energy is against the bulk semiconductor and the strained contact, whose strain energy is the learned potential's, at the chemical potentials given, which are in the middle of any range that is left free, and against the pure element for any added atoms. That with no reservoir has each cell at the potentials that favour it least, of those that the two crystals allow. A relaxation has settled once its forces are under 0.12 eV/Å and the next step promises under 0.03 eV, or once they are under 0.35 eV/Å and two steps have gained under 0.03 eV.", "check_against_measurements": {"summary": "This method failed its comparison with measurements on such contacts. Against published electron barriers of 28 contacts on ZnO and β-Ga₂O₃, it was 0.57 eV off (root mean square), and 0.28 eV too low on average. The difference between two contacts was 0.75 eV off, which is worse than the 0.25 eV of predicting none, as it makes barriers vary with the metal far more than measured ones do. Compounds and interface energies are unchecked. That comparison came before the search was made to favour stoichiometric faces, and a rerun of most of its cases was still worse than predicting none. The calculated gaps of ZnO and β-Ga₂O₃ are only 2.50 and 4.19 eV, against a measured 3.35 (as quoted in Allen's thesis, University of Canterbury, 2008) and 4.88 (as quoted by Mock et al., Physical Review B 96, 245205, 2017), so hole barriers are probably too low. So these values are this method's, and aren't known to be a real contact's.", "properties": {}}, "notes": ["with one cell, the barrier is that of the arrangement found, and another search could give a different one", "every interface is clean and at 0 K; the search lets the outer 3 to 4 Å of each crystal mix, which for a reactive metal can take up most or all of the contact, as that may be only 11 Å thick", "the search is short and can miss the lowest arrangement, and the barriers have no image lowering or band bending", "the k-mesh is shifted to leave out the zone's centre, so states at a band's very edge aren't sampled; a negative barrier means that the Fermi level lies in the band, and its size is rough", "VASP supplied the band edges' small steps from the k-mesh to the true extrema, and the spin–orbit shift", "in choosing the cells, any more or less O than a stoichiometric face has was priced at whichever end of the semiconductor's range of chemical potentials favours it least"], "caution": "Some of these results are doubtful; see the notes after them.", "electron_barrier_eV": 0.09, "hole_barrier_eV": 2.41, "hse06_band_gap_eV": 2.5, "interface_energy_J_per_m2": 1.99, "interface_energy_with_no_reservoir_J_per_m2": 2.68, "values_are": "means over the cells", "cells_without_a_result": 0, "barrier_standard_error_eV": 0.27, "barrier_standard_error_is": "from the 0.27 eV by which such a contact's cells usually scatter", "chemical_potentials_against_the_elements_eV": {"Zn": -1.64, "O": -1.64, "Ta": -0.96, "B": -0.72}, "cells": [{"contact_face": "(001)", "contact_strains_percent": [6.0, 3.4], "area_angstrom2": 67.7, "formula": "B48O64Ta42Zn64", "electron_barrier_eV": 0.09, "hole_barrier_eV": 2.41, "interface_energy_J_per_m2": 1.99, "k_mesh": [4, 4, 1], "largest_force_eV_per_angstrom": 0.108, "relaxation_settled": true, "thickest_mixed_layer_angstrom": 0.0, "contact_atoms": 90, "contact_atoms_over_3.6_angstrom_from_the_semiconductors": 60, "structure_from_the_learned_potential": {"lattice_angstrom": [[6.478, 0.0, 0.0], [0.0, 10.451, 0.0], [1.632, 4.395, 38.042]], "species": ["Ta", "Ta", "Ta", "Ta", "Ta", "Ta", "B", "B", "B", "B", "B", "B", "B", "B", "B", "B", "B", "B", "Ta", "Ta", "Ta", "Ta", "Ta", "Ta", "O", "O", "Zn", "Zn", "Zn", "Zn", "O", "O", "Zn", "Zn", "O", "O", "O", "O", "Zn", "Zn", "O", "O", "Zn", "Zn", "Zn", "Zn", "O", "O", "Zn", "Zn", "O", "O", "O", "O", "Zn", "Zn", "O", "O", "O", "O", "Zn", "Zn", "Zn", "Zn", "Zn", "O", "Zn", "O", "Zn", "O", "Zn", "O", "Zn", "O", "Zn", "O", "Zn", "O", "Zn", "O", "Zn", "O", "Zn", "O", "Zn", "O", "Zn", "O", "Zn", "O", "Zn", "O", "Zn", "O", "Zn", "O", "Zn", "O", "Zn", "O", "Zn", "O", "Zn", "O", "Zn", "O", "Zn", "O", "Zn", "O", "Zn", "O", "Zn", "O", "Zn", "O", "Zn", "O", "Zn", "O", "Zn", "O", "Zn", "O", "Zn", "O", "Zn", "O", "Zn", "Zn", "O", "O", "Zn", "Zn", "O", "O", "Zn", "Zn", "O", "O", "O", "O", "Zn", "Zn", "Zn", "Zn", "O", "O", "Zn", "Zn", "O", "O", "Ta", "Ta", "Ta", "Ta", "Ta", "Ta", "B", "B", "B", "B", "B", "B", "B", "B", "B", "B", "B", "B", "Ta", "Ta", "Ta", "Ta", "Ta", "Ta", "Ta", "Ta", "Ta", "Ta", "Ta", "Ta", "B", "B", "B", "B", "B", "B", "B", "B", "B", "B", "B", "B", "Ta", "Ta", "Ta", "Ta", "Ta", "Ta", "B", "B", "B", "B", "B", "B", "B", "B", "B", "B", "B", "B", "Ta", "Ta", "Ta", "Ta", "Ta", "Ta"], "cartesian_positions_angstrom": [[4.68, 3.604, -16.108], [1.442, 3.604, -16.108], [4.68, 7.229, -16.081], [1.442, 7.229, -16.081], [4.688, 0.188, -16.047], [1.449, 0.188, -16.047], [6.294, 5.413, -15.523], [3.056, 5.41, -15.522], [3.066, 1.92, -15.331], [6.305, 1.919, -15.329], [6.304, 8.909, -15.293], [3.065, 8.909, -15.291], [4.667, 5.405, -14.596], [1.429, 5.405, -14.596], [1.45, 1.963, -14.384], [4.685, 1.963, -14.384], [4.687, 8.887, -14.354], [1.446, 8.887, -14.354], [6.298, 3.899, -13.66], [3.06, 3.901, -13.653], [3.06, 6.87, -13.614], [6.298, 6.867, -13.609], [6.317, 0.223, -13.5], [3.078, 0.226, -13.499], [3.017, 5.345, -12.194], [6.255, 5.354, -12.194], [1.444, 2.338, -12.086], [4.73, 2.338, -12.084], [1.469, 8.441, -12.072], [4.692, 8.442, -12.072], [1.478, 0.263, -12.007], [4.709, 0.263, -12.007], [4.936, 5.173, -10.537], [1.697, 5.172, -10.536], [1.578, 3.155, -10.319], [4.816, 3.157, -10.316], [4.837, 8.466, -10.141], [1.597, 8.467, -10.139], [1.585, 10.423, -9.98], [4.823, 10.422, -9.98], [3.325, 5.76, -9.462], [0.086, 5.759, -9.462], [3.197, 2.652, -9.312], [6.437, 2.653, -9.31], [6.457, 7.712, -9.303], [3.218, 7.712, -9.302], [6.44, 0.667, -9.228], [3.201, 0.666, -9.227], [3.264, 5.222, -7.535], [0.025, 5.222, -7.535], [3.229, 3.244, -7.467], [6.468, 3.244, -7.465], [6.471, 8.436, -7.47], [3.233, 8.436, -7.469], [6.463, 10.412, -7.358], [3.225, 10.412, -7.357], [1.642, 5.833, -6.584], [4.881, 5.833, -6.584], [1.605, 0.633, -6.503], [4.844, 0.634, -6.503], [4.849, 2.619, -6.523], [1.611, 2.619, -6.522], [4.853, 7.807, -6.524], [1.614, 7.807, -6.524], [4.858, -0.004, -4.632], [4.858, 8.469, -4.678], [4.859, 5.236, -4.68], [4.857, 3.255, -4.671], [1.619, -0.004, -4.632], [1.619, 8.469, -4.678], [1.62, 5.236, -4.68], [1.619, 3.256, -4.671], [3.239, 7.846, -3.74], [3.239, 5.866, -3.74], [3.239, 2.62, -3.74], [3.239, 0.64, -3.74], [6.478, 7.846, -3.74], [6.478, 5.866, -3.74], [6.478, 2.62, -3.74], [6.478, 0.64, -3.74], [6.478, 0.008, -1.87], [6.478, 8.479, -1.87], [6.478, 5.233, -1.87], [6.478, 3.253, -1.87], [3.239, 0.008, -1.87], [3.239, 8.479, -1.87], [3.239, 5.233, -1.87], [3.239, 3.253, -1.87], [4.858, 7.846, -0.935], [4.858, 5.866, -0.935], [4.858, 2.62, -0.935], [4.858, 0.64, -0.935], [1.619, 7.846, -0.935], [1.619, 5.866, -0.935], [1.619, 2.62, -0.935], [1.619, 0.64, -0.935], [1.619, 0.008, 0.935], [1.619, 8.479, 0.935], [1.619, 5.233, 0.935], [1.619, 3.253, 0.935], [4.858, 0.008, 0.935], [4.858, 8.479, 0.935], [4.858, 5.233, 0.935], [4.858, 3.253, 0.935], [6.478, 7.846, 1.87], [6.478, 5.866, 1.87], [6.478, 2.62, 1.87], [6.478, 0.64, 1.87], [3.239, 7.846, 1.87], [3.239, 5.866, 1.87], [3.239, 2.62, 1.87], [3.239, 0.64, 1.87], [3.239, 0.008, 3.74], [3.239, 8.479, 3.74], [3.239, 5.233, 3.74], [3.239, 3.253, 3.74], [6.478, 0.008, 3.74], [6.478, 8.479, 3.74], [6.478, 5.233, 3.74], [6.478, 3.253, 3.74], [1.619, 7.816, 4.598], [1.617, 5.844, 4.685], [1.625, 2.645, 4.709], [1.616, 0.662, 4.662], [4.858, 7.816, 4.597], [4.856, 5.844, 4.684], [4.864, 2.645, 4.709], [4.855, 0.661, 4.663], [4.84, 5.123, 6.522], [1.601, 5.123, 6.522], [4.83, 8.541, 6.448], [1.591, 8.542, 6.449], [1.584, 0.08, 6.511], [4.823, 0.08, 6.512], [1.701, 3.17, 6.648], [4.94, 3.17, 6.647], [6.452, 7.846, 7.201], [3.214, 7.846, 7.201], [6.458, 5.889, 7.351], [3.219, 5.889, 7.35], [6.441, 0.58, 7.513], [3.203, 0.579, 7.514], [0.078, 2.592, 7.734], [3.318, 2.591, 7.734], [6.328, 5.856, 9.282], [3.095, 5.855, 9.282], [3.105, 8.137, 9.223], [6.34, 8.136, 9.223], [6.345, 10.217, 9.284], [3.082, 10.218, 9.285], [4.648, 2.764, 9.395], [1.409, 2.767, 9.395], [4.709, 8.106, 10.707], [1.471, 8.104, 10.708], [1.45, 4.281, 10.812], [4.688, 4.282, 10.814], [4.688, 1.317, 10.861], [1.449, 1.316, 10.864], [6.318, 6.306, 11.559], [3.078, 6.306, 11.559], [6.316, 9.835, 11.598], [3.08, 9.835, 11.598], [6.299, 2.822, 11.802], [3.06, 2.822, 11.802], [4.696, 6.33, 12.496], [1.458, 6.33, 12.497], [1.458, 9.794, 12.54], [4.697, 9.794, 12.541], [4.687, 2.83, 12.728], [1.449, 2.832, 12.729], [6.32, 8.058, 13.255], [3.081, 8.058, 13.255], [6.312, 4.647, 13.287], [3.074, 4.647, 13.287], [6.313, 1.026, 13.32], [3.074, 1.026, 13.32], [4.695, 9.796, 15.106], [4.695, 6.331, 15.089], [4.692, 2.844, 15.138], [1.456, 9.796, 15.106], [1.456, 6.331, 15.089], [1.453, 2.844, 15.138], [6.314, 8.058, 15.77], [6.312, 4.586, 15.783], [6.312, 1.097, 15.797], [3.075, 8.058, 15.77], [3.073, 4.586, 15.783], [3.073, 1.097, 15.797], [4.693, 8.055, 16.736], [4.693, 4.593, 16.748], [4.692, 1.093, 16.753], [1.454, 8.055, 16.736], [1.454, 4.593, 16.748], [1.454, 1.092, 16.753], [3.074, 6.318, 17.619], [3.074, 2.849, 17.636], [3.074, 9.796, 17.617], [6.313, 6.318, 17.619], [6.313, 2.849, 17.636], [6.313, 9.796, 17.617], [4.695, 8.051, 18.494], [4.695, 4.585, 18.509], [4.694, 1.108, 18.507], [1.456, 8.051, 18.494], [1.456, 4.585, 18.509], [1.455, 1.108, 18.507], [3.076, 8.059, 19.455], [3.077, 4.585, 19.478], [3.075, 1.102, 19.469], [6.314, 8.059, 19.455], [6.316, 4.585, 19.478], [6.314, 1.102, 19.469], [4.698, 6.314, 20.146], [4.698, 2.854, 20.157], [4.696, 9.806, 20.112], [1.459, 6.314, 20.147], [1.459, 2.854, 20.157], [1.457, 9.805, 20.112]]}, "structure_relaxed_in_r2scan": {"lattice_angstrom": [[6.478, 0.0, 0.0], [0.0, 10.451, 0.0], [1.599, 4.353, 38.077]], "species": ["Ta", "Ta", "Ta", "Ta", "Ta", "Ta", "B", "B", "B", "B", "B", "B", "B", "B", "B", "B", "B", "B", "Ta", "Ta", "Ta", "Ta", "Ta", "Ta", "O", "O", "Zn", "Zn", "Zn", "Zn", "O", "O", "Zn", "Zn", "O", "O", "O", "O", "Zn", "Zn", "O", "O", "Zn", "Zn", "Zn", "Zn", "O", "O", "Zn", "Zn", "O", "O", "O", "O", "Zn", "Zn", "O", "O", "O", "O", "Zn", "Zn", "Zn", "Zn", "Zn", "O", "Zn", "O", "Zn", "O", "Zn", "O", "Zn", "O", "Zn", "O", "Zn", "O", "Zn", "O", "Zn", "O", "Zn", "O", "Zn", "O", "Zn", "O", "Zn", "O", "Zn", "O", "Zn", "O", "Zn", "O", "Zn", "O", "Zn", "O", "Zn", "O", "Zn", "O", "Zn", "O", "Zn", "O", "Zn", "O", "Zn", "O", "Zn", "O", "Zn", "O", "Zn", "O", "Zn", "O", "Zn", "O", "Zn", "O", "Zn", "O", "Zn", "O", "Zn", "Zn", "O", "O", "Zn", "Zn", "O", "O", "Zn", "Zn", "O", "O", "O", "O", "Zn", "Zn", "Zn", "Zn", "O", "O", "Zn", "Zn", "O", "O", "Ta", "Ta", "Ta", "Ta", "Ta", "Ta", "B", "B", "B", "B", "B", "B", "B", "B", "B", "B", "B", "B", "Ta", "Ta", "Ta", "Ta", "Ta", "Ta", "Ta", "Ta", "Ta", "Ta", "Ta", "Ta", "B", "B", "B", "B", "B", "B", "B", "B", "B", "B", "B", "B", "Ta", "Ta", "Ta", "Ta", "Ta", "Ta", "B", "B", "B", "B", "B", "B", "B", "B", "B", "B", "B", "B", "Ta", "Ta", "Ta", "Ta", "Ta", "Ta"], "cartesian_positions_angstrom": [[4.756, 3.679, -16.122], [1.513, 3.68, -16.121], [4.755, 7.26, -16.117], [1.517, 7.26, -16.117], [4.758, 0.23, -16.07], [1.516, 0.23, -16.07], [6.374, 5.472, -15.517], [3.135, 5.448, -15.504], [3.136, 1.998, -15.332], [6.376, 1.996, -15.333], [6.376, 8.936, -15.333], [3.137, 8.955, -15.354], [4.736, 5.482, -14.573], [1.531, 5.483, -14.573], [1.522, 2.008, -14.395], [4.753, 2.008, -14.394], [4.758, 8.935, -14.397], [1.518, 8.936, -14.398], [6.375, 3.977, -13.698], [3.136, 4.027, -13.594], [3.138, 7.076, -13.733], [6.376, 6.947, -13.653], [6.378, 0.207, -13.497], [3.139, 0.194, -13.495], [3.12, 5.203, -12.077], [6.365, 5.347, -12.116], [1.375, 2.334, -12.091], [4.916, 2.334, -12.09], [1.58, 8.37, -12.018], [4.704, 8.37, -12.018], [1.534, 0.25, -12.056], [4.754, 0.251, -12.055], [4.853, 5.191, -10.615], [1.571, 5.186, -10.609], [1.565, 3.154, -10.332], [4.806, 3.16, -10.328], [4.82, 8.5, -10.084], [1.576, 8.501, -10.081], [1.574, 10.441, -10.009], [4.811, 10.439, -10.009], [3.233, 5.77, -9.461], [-0.006, 5.767, -9.44], [3.186, 2.69, -9.341], [6.425, 2.692, -9.321], [6.437, 7.715, -9.293], [3.198, 7.712, -9.292], [6.43, 0.695, -9.252], [3.192, 0.693, -9.25], [3.23, 5.236, -7.566], [-0.009, 5.236, -7.546], [3.216, 3.254, -7.467], [6.456, 3.255, -7.455], [6.456, 8.454, -7.439], [3.218, 8.455, -7.44], [6.453, 10.426, -7.394], [3.214, 10.427, -7.395], [1.613, 5.842, -6.576], [4.846, 5.842, -6.575], [1.594, 0.642, -6.512], [4.834, 0.642, -6.511], [4.833, 2.628, -6.535], [1.601, 2.628, -6.534], [4.837, 7.817, -6.522], [1.599, 7.817, -6.523], [4.858, 0.001, -4.65], [4.857, 8.475, -4.662], [4.858, 5.236, -4.692], [4.857, 3.255, -4.666], [1.619, 0.001, -4.65], [1.618, 8.475, -4.663], [1.62, 5.237, -4.692], [1.618, 3.255, -4.666], [3.239, 7.846, -3.74], [3.239, 5.866, -3.74], [3.239, 2.62, -3.74], [3.239, 0.64, -3.74], [6.478, 7.846, -3.74], [6.478, 5.866, -3.74], [6.478, 2.62, -3.74], [6.478, 0.64, -3.74], [6.478, 0.008, -1.87], [6.478, 8.479, -1.87], [6.478, 5.233, -1.87], [6.478, 3.253, -1.87], [3.239, 0.008, -1.87], [3.239, 8.479, -1.87], [3.239, 5.233, -1.87], [3.239, 3.253, -1.87], [4.858, 7.846, -0.935], [4.858, 5.866, -0.935], [4.858, 2.62, -0.935], [4.858, 0.64, -0.935], [1.619, 7.846, -0.935], [1.619, 5.866, -0.935], [1.619, 2.62, -0.935], [1.619, 0.64, -0.935], [1.619, 0.008, 0.935], [1.619, 8.479, 0.935], [1.619, 5.233, 0.935], [1.619, 3.253, 0.935], [4.858, 0.008, 0.935], [4.858, 8.479, 0.935], [4.858, 5.233, 0.935], [4.858, 3.253, 0.935], [6.478, 7.846, 1.87], [6.478, 5.866, 1.87], [6.478, 2.62, 1.87], [6.478, 0.64, 1.87], [3.239, 7.846, 1.87], [3.239, 5.866, 1.87], [3.239, 2.62, 1.87], [3.239, 0.64, 1.87], [3.239, 0.008, 3.74], [3.239, 8.479, 3.74], [3.239, 5.233, 3.74], [3.239, 3.253, 3.74], [6.478, 0.008, 3.74], [6.478, 8.479, 3.74], [6.478, 5.233, 3.74], [6.478, 3.253, 3.74], [1.618, 7.82, 4.622], [1.617, 5.853, 4.658], [1.621, 2.642, 4.724], [1.616, 0.656, 4.652], [4.857, 7.821, 4.621], [4.856, 5.853, 4.659], [4.86, 2.642, 4.733], [4.855, 0.654, 4.657], [4.828, 5.102, 6.506], [1.588, 5.103, 6.508], [4.823, 8.549, 6.467], [1.583, 8.551, 6.468], [1.573, 0.101, 6.522], [4.811, 0.099, 6.532], [1.628, 3.158, 6.632], [4.868, 3.159, 6.643], [6.443, 7.838, 7.216], [3.205, 7.841, 7.216], [6.45, 5.897, 7.292], [3.206, 5.899, 7.287], [6.43, 0.56, 7.524], [3.191, 0.554, 7.528], [-0.003, 2.585, 7.81], [3.21, 2.581, 7.803], [6.317, 5.775, 9.226], [3.186, 5.775, 9.225], [3.145, 8.092, 9.26], [6.364, 8.092, 9.26], [6.48, 10.184, 9.29], [3.032, 10.184, 9.291], [4.726, 2.63, 9.287], [1.49, 2.733, 9.314], [4.748, 8.05, 10.695], [1.508, 8.056, 10.696], [1.505, 4.338, 10.851], [4.744, 4.433, 10.916], [4.743, 1.411, 10.809], [1.504, 1.368, 10.884], [6.363, 6.321, 11.598], [3.126, 6.322, 11.598], [6.36, 9.851, 11.593], [3.129, 9.852, 11.594], [6.349, 2.872, 11.77], [3.131, 2.872, 11.77], [4.742, 6.332, 12.549], [1.504, 6.322, 12.534], [1.504, 9.838, 12.529], [4.742, 9.837, 12.526], [4.74, 2.838, 12.702], [1.501, 2.859, 12.709], [6.364, 8.068, 13.267], [3.122, 8.068, 13.268], [6.36, 4.645, 13.318], [3.121, 4.645, 13.317], [6.361, 1.072, 13.317], [3.118, 1.072, 13.317], [4.738, 9.808, 15.112], [4.738, 6.359, 15.122], [4.738, 2.865, 15.155], [1.5, 9.804, 15.107], [1.499, 6.359, 15.123], [1.499, 2.855, 15.157], [6.357, 8.083, 15.775], [6.355, 4.604, 15.797], [6.357, 1.112, 15.786], [3.118, 8.083, 15.775], [3.119, 4.603, 15.797], [3.118, 1.112, 15.786], [4.736, 8.084, 16.746], [4.736, 4.608, 16.763], [4.736, 1.105, 16.746], [1.498, 8.079, 16.747], [1.498, 4.609, 16.758], [1.498, 1.096, 16.749], [3.118, 6.337, 17.641], [3.116, 2.865, 17.651], [3.115, 9.814, 17.619], [6.355, 6.337, 17.641], [6.356, 2.865, 17.651], [6.357, 9.814, 17.619], [4.736, 8.068, 18.522], [4.736, 4.606, 18.53], [4.736, 1.128, 18.515], [1.497, 8.067, 18.519], [1.497, 4.603, 18.53], [1.497, 1.122, 18.517], [3.117, 8.074, 19.484], [3.115, 4.601, 19.501], [3.118, 1.117, 19.482], [6.353, 8.074, 19.484], [6.356, 4.601, 19.501], [6.352, 1.117, 19.481], [4.735, 6.321, 20.163], [4.735, 2.875, 20.155], [4.735, 9.838, 20.115], [1.496, 6.321, 20.168], [1.496, 2.872, 20.153], [1.496, 9.825, 20.116]]}}], "notes_on_the_results": {"notes": ["at electron barriers under 0.37 eV the Fermi level is inside r²SCAN's own conduction band, whose electrons may hold the barrier up", "the search could add or remove atoms at the chemical potentials given, as if from a reservoir, and the interface energy includes what that gained; had the two crystals been their only source, with pure elements left over, the same cells would give 2.68 J/m², or less if those elements reacted in turn"]}, "run_times": ["structure search with the learned potential PET-MAD (218 atoms): 1,141 s on 16 vCPUs (AMD EPYC).", "r²SCAN relaxation in our DFT code (218 atoms): 547 s on 16 vCPUs (Intel Xeon).", "r²SCAN single point in our DFT code (218 atoms): 2,088 s on 16 vCPUs (Intel Xeon)."]}